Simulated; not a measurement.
{"formula": "Sc2TiN3", "space_group": "I4/mmm", "property": "electron–phonon coupling and superconductivity", "method": {"name": "Harmonic phonons and their coupling to the electrons by linear response in r²SCAN, without spin–orbit coupling, and then the isotropic Eliashberg equations, with an assumed μ* of 0.13, the conventional value (arXiv:cond-mat/9604124), which we take at the phonons' root mean square energy", "program": "dft", "known_error": "In our tests on 39 superconductors it gave 0.3 to 5.5 times the measured transition temperature, and typically 1.3 times, on 20 its λ was typically 1.5 times the value inferred from experiment, and a few metals that hardly superconduct, or don't, got transitions of up to 12 K."}, "notes": ["The mesh of phonons stands for a supercell 13 Å wide. The electrons' smearing of 0.4 eV, with which the phonons were calculated, can hide a weak charge-density wave. For the sums over the Fermi surface, the phonons and their coupling were interpolated onto a much denser mesh.", "Our own script gets the gap at 0 K, which is Δ and not 2Δ, from the isotropic transition by Mitrović's fit, the coherence length from that gap, and the penetration depth from λ and the plasma energy, as means over directions for a crystal without defects."], "caution": "Some of these results are doubtful; see the notes after them.", "structure": {"cell": {"a": 3.117, "c": 13.164}, "sites": [["Sc", "4e", 0, 0, 0.3351], ["Ti", "2a", 0, 0, 0], ["N", "2b", 0, 0, 0.5], ["N", "4e", 0, 0, 0.1613]], "relaxed_in": "r²SCAN", "starting_structure": "a calculated one from the Alexandria database"}, "values": {"electron_phonon_coupling_lambda": 0.44, "lambda_by_the_element_that_moves": {"Sc": 0.12, "Ti": 0.17, "N": 0.16}, "three_lowest_branches_share_of_lambda_percent": 43, "most_strongly_coupled_share_of_the_zone_that_gives_half_of_lambda_percent": 38, "superconducting_temperature_K": 1.3, "superconducting_temperature_at_other_mu_star_K": {"0.10": 2.6, "0.16": 0.53}, "superconducting_temperature_anisotropic_K": 11, "superconducting_temperature_by_mcmillans_formula_K": 1.5, "superconducting_temperature_by_allen_and_dynes_formula_K": 1.5, "superconducting_gap_meV": 0.19, "gap_spread_percent": 320, "london_penetration_depth_nm": 47, "coherence_length_nm": 510, "sommerfeld_coefficient_with_phonon_enhancement_mJ_per_K2_per_mol_of_formula_units": 4.6, "states_of_both_spins_at_fermi_level_per_eV_per_atom": 0.22, "plasma_energy_eV": 5.0, "root_mean_square_fermi_speed_1e6_m_per_s": 0.68, "coupling_weighted_logarithmic_mean_phonon_energy_meV": 35, "coupling_weighted_root_mean_square_phonon_energy_meV": 44, "lambda_times_mean_square_phonon_energy_meV2": 840, "phonon_energy_below_which_half_of_lambda_lies_meV": 37, "highest_phonon_energy_meV": 83}, "ground_state": {"method": "r²SCAN", "program": "dft", "energy_above_hull_meV_per_atom": 22, "magnetic_order": "none"}, "notes_on_the_results": {"notes": ["The anisotropic transition temperature is from equations that let the gap vary over the Fermi surface, and follow the density of states away from the Fermi level. At a quarter of that temperature, the middle 90% of the states at the Fermi level have gaps of 0.04 to 1.74 meV, a spread of 319% of their mean. Those gaps fall into two groups, with about 75% of the states near 0.15 and the rest near 1.69 meV.", "The isotropic gap and coherence length may be far off in a crystal with two groups of gaps.", "With an eighth of the points on the mesh for the Fermi surface, λ comes out within 1%, and the transition within 0.1 K. The full mesh's density of states is within 3% of the converged one. The phonons' own mesh wasn't refined. The phonons were calculated directly at none of the wavevectors that would double the primitive cell, so an instability there could be missed.", "A run warned that the anisotropic equations gave gaps of both signs. An assumed μ* can then stand for too little repulsion, so their transition temperature may be too high.", "The anisotropic transition temperature is over three times the isotropic one. It and the gaps' spread may rest on the coupling between a few states, which the mesh may not resolve."]}, "run_times": {"this_property": ["r²SCAN single point, 2 runs (6 atoms): 3 s (128 k-points) and 21 s (1,600 k-points) on 4 vCPUs (AMD EPYC).", "r²SCAN relaxation (6 atoms, 576 k-points, 2 steps): 4 s on 4 vCPUs (AMD EPYC 9R45).", "r²SCAN DFPT electron–phonon coupling with its ground state, Boltzmann resistivity and Eliashberg equations (6 atoms, 675 k-points, 25-point q-mesh, 12,800-point fine k- and q-mesh): 76 min on 16 vCPUs (Intel Xeon).", "Together these used 20 vCPU-hours."]}}